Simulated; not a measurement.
{"formula": "Sr2YWO6", "space_group": "P2_1/c", "property": "dielectric response", "method": {"name": "PBEsol+U (U = 6.2 eV on W) perturbation theory, at 0 K, in its magnetic order", "program": "dft", "known_error": "In our tests of PBEsol on magnetic insulators, nearly all with a U, the electronic permittivity was typically 17% above the measured one (17 crystals, whose mean errors ran from 5 to 40%), and the static one typically 15% off, mostly too high, and at worst by about 43% (19, many measured at room temperature), but no tested crystal had a moment on a 4d or 5d metal."}, "notes": ["The indices and the reflectance, at normal incidence, hold well below the gap and above the vibrations, and the polarisability is by Clausius and Mossotti's relation. A single permittivity is a mean over directions, and the single index and the reflectance follow from the mean electronic permittivity. The principal indices are listed lowest first, and the birefringence is their spread.", "Tensors have x along a and y in the plane of a and b, and a Born tensor is that of the atom at its site's listed position, with a row for each direction of the field. An element's sites are numbered in the structure's order.", "The listed frequencies are harmonic, at Γ and transverse, with each degenerate set given once. Stability away from Γ wasn't calculated.", "The values leave out spin–orbit coupling.", "The remaining notes are on the crystal's structure and ground state.", "The gap in r²SCAN+U may be too narrow, but a U on Mo or W can also open a gap in a crystal that is really a metal.", "The magnetic orders were compared without spin–orbit coupling, which is strong on W, and can change which is lowest.", "r²SCAN+U can choose the wrong magnetic order, or give one to a crystal that really has none.", "A U can give moments to a compound with one d electron that really has none, as it does the metal SrVO₃, and VO₂, whose ions really pair."], "caution": "The crystal's structure or ground state is in some doubt; see the notes after the results.", "structure": {"cell": {"a": 5.788, "b": 5.833, "c": 10.154, "beta": 125.4}, "sites": [["Sr", "4e", 0.2477, 0.038, 0.7524], ["Y", "2a", 0, 0, 0], ["W", "2d", 0.5, 0, 0.5], ["O", "4e", 0.1936, 0.1875, 0.4654], ["O", "4e", 0.2646, 0.7192, 0.4583], ["O", "4e", 0.3391, 0.0189, 0.2639]], "relaxed_in": "r²SCAN+U (U = 3 eV on W)", "starting_structure": "a calculated one from the Alexandria database"}, "values": {"static_permittivity": 23.1, "electronic_permittivity": 4.62, "ionic_permittivity": 18.5, "refractive_index": 2.15, "principal_refractive_indices": [2.143, 2.146, 2.162], "birefringence": 0.019, "reflectance_below_the_gap": 0.133, "electronic_polarisability_Å3_per_formula_unit": 18.0, "static_permittivity_tensor": [[23.2, 0, 0.9], [0, 23.6, 0], [0.9, 0, 22.6]], "electronic_permittivity_tensor": [[4.62, 0, 0.03], [0, 4.59, 0], [0.03, 0, 4.66]], "born_charges_e": [{"site": "Sr", "mean": 2.52, "tensor": [[2.59, 0.21, 0.04], [0.1, 2.5, 0.03], [0, 0.06, 2.46]]}, {"site": "Y", "mean": 4.52, "tensor": [[4.57, 0.25, -0.45], [-0.35, 4.42, 0.12], [0.38, 0.26, 4.57]]}, {"site": "W", "mean": 6.14, "tensor": [[6.53, -0.33, 0.37], [-0.61, 6.11, -0.18], [-0.07, -0.07, 5.78]]}, {"site": "O1", "mean": -2.68, "tensor": [[-3.37, 1.31, -0.22], [1.35, -2.88, 0.11], [-0.23, 0.1, -1.79]]}, {"site": "O2", "mean": -2.58, "tensor": [[-2.82, -1.08, -0.07], [-1.2, -3.26, -0.24], [-0.15, -0.25, -1.66]]}, {"site": "O3", "mean": -2.58, "tensor": [[-1.95, 0.11, 0.28], [0.16, -1.63, 0.16], [0.23, 0.02, -4.18]]}], "infrared_active_frequencies_cm-1": [91, 93, 98, 98, 112, 123, 123, 139, 142, 185, 197, 207, 223, 226, 228, 238, 239, 243, 249, 286, 297, 298, 315, 331, 354, 359, 422, 513, 514, 522, 523, 545, 546], "permittivity_that_each_adds": [0.38, 0.59, 0.81, 0.88, 0.0, 1.89, 0.25, 0.9, 0.74, 0.6, 1.87, 0.01, 1.0, 0.09, 1.4, 0.66, 0.3, 0.0, 0.11, 1.46, 0.0, 0.66, 1.02, 0.73, 0.03, 0.0, 0.05, 0.24, 0.22, 0.56, 0.34, 0.12, 0.58], "other_optical_frequencies_cm-1": [98, 109, 113, 124, 137, 142, 151, 165, 172, 223, 245, 267, 277, 308, 373, 375, 378, 406, 525, 554, 591, 688, 769, 784], "highest_polar_longitudinal_frequency_cm-1": 711}, "ground_state": {"method": "r²SCAN+U", "program": "dft", "energy_above_hull_meV_per_atom": 14, "magnetic_order": "ferromagnetic", "kind_of_order_is_decided_in_this_method": false}, "notes_on_the_results": {"notes": ["Perturbation theory here doesn't take r²SCAN+U with spin, so the crystal was relaxed again in PBEsol+U, with a U of 6.2 eV on W. These results are for that crystal, and the structure that is given is the one from which it began. The new cell is 1.3% smaller, and its gap on the k-mesh is 1.66 eV.", "Of the 18.5 that the ions add to the mean permittivity, 1.89 comes from the vibration at 123 cm⁻¹ (kinetic energy 49% Sr, 23% W, 15% O and 13% Y) and 1.87 from that at 197 cm⁻¹ (41% Y, 31% O, 15% Sr and 13% W). The lowest vibration that adds 0.1 or more is at 91 cm⁻¹ (46% W, 30% Sr and 16% O), and adds 0.38. The polar vibrations' mean frequency, weighted by what each adds and taken over inverse squares, is 163 cm⁻¹.", "The lowest optical vibration's kinetic energy is 46% W, 30% Sr and 16% O, and the highest one's 100% O.", "The structure's symmetry forbids piezoelectricity.", "The remaining notes are on the crystal's structure and ground state.", "The lowest calculated mixture of competing phases rests on the fitted energy of W, with which that metal's compounds are usually off by 0.1 eV for each of its atoms, and seldom by over 0.3. Alloys and other metal-rich compounds of W are left out in r²SCAN+U, and one of them might lower the mixture.", "The magnetic order is undecided, since the lowest states are too close to rank with confidence.", "The gap depends on the order: in r²SCAN+U and on the same k-points, another state, with opposed spins and no net moment, has a gap that is 0.26 eV wider."]}, "run_times": {"this_property": ["PBEsol+U single point, 4 runs (20 atoms, spin-polarised): from 18 s (24 k-points, light settings) to 39 s (36 k-points) on 4 vCPUs (Intel Xeon), summing to 1.8 min.", "PBEsol+U single point (20 atoms, 150 k-points, spin-polarised): 34 s on 16 vCPUs (Intel Xeon).", "PBEsol+U search for the lowest filling of the orbitals, 2 runs (20 atoms, 8 k-points, spin-polarised, light settings): 14 s to 2.5 min each on 4 vCPUs (Intel Xeon).", "PBEsol+U relaxation (20 atoms, 36 k-points, spin-polarised, 7 steps): 86 s on 16 vCPUs (AMD EPYC).", "PBEsol+U single point with band energies, 3 runs (20 atoms, 150 k-points, spin-polarised): from 40 s (bands at 25 k-points) to 47 s (bands at 98 k-points) on 16 vCPUs, summing to 2.1 min.", "PBEsol+U DFPT Γ-point phonons, permittivity and Born charges with their ground state (20 atoms, 60 k-points, 144-point k-mesh for the field's response in a reduced basis, spin-polarised): 25 min on 16 vCPUs (AMD EPYC).", "Together these used 8.2 vCPU-hours."]}}